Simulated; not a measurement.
{"formula": "HgCdS2", "space_group": "Pmn2_1", "property": "effective masses", "method": {"name": "r²SCAN+rVV10 without spin–orbit coupling or phonons, as the bare bands' conductivity masses, averaged over each edge's carriers at 300 K", "program": "The DFT code and BoltzTraP2 26.3.1"}, "notes": ["A carrier's mass is the harmonic mean over directions.", "The distance to the next band is the least at one k-point, among the states within 0.1 eV of the edge.", "The remaining notes are on the crystal's structure and ground state.", "Without spin–orbit coupling, a narrow gap in r²SCAN+rVV10 of a compound of Sb, Te, Hg or Tl can be too wide as well as too narrow."], "caution": "Some of these results are doubtful; see the notes after them.", "structure": {"cell": {"a": 4.162, "b": 7.181, "c": 6.779}, "sites": [["Hg", "2a", 0, 0.0849, 0], ["Cd", "2a", 0, 0.4175, 0.4984], ["S", "2a", 0, 0.0847, 0.6223], ["S", "2a", 0, 0.4205, 0.1244]], "relaxed_in": "r²SCAN+rVV10", "starting_structure": "a calculated one from the Alexandria database"}, "values": {"electron_mass_mₑ": 0.095, "electron_masses_by_direction_mₑ": {"along a": 0.09, "along c": 0.096, "along b": 0.098}, "electron_density_of_states_mass_mₑ": 0.087, "effective_density_of_conduction_states_at_300_K_per_cm3": 6.4e+17, "conduction_bottom_at": "Γ", "distance_to_the_next_conduction_band_eV": 1.53, "hole_mass_mₑ": 0.85, "hole_masses_by_direction_mₑ": {"along a": 0.53, "along b": 1.1, "along c": 1.4}, "hole_density_of_states_mass_mₑ": 1.0, "effective_density_of_valence_states_at_300_K_per_cm3": 2.6e+19, "valence_top_at": "Γ", "distance_to_the_next_valence_band_eV": 0.0}, "ground_state": {"method": "r²SCAN+rVV10", "program": "dft", "energy_above_hull_meV_per_atom": 25, "magnetic_order": "none"}, "notes_on_the_results": {"notes": ["The gap of these bands, 0.62 eV, is well under HSE06's with spin–orbit coupling, 1.23, so a light band's mass is probably too light."], "on_the_method": {"known_error": "These bands' gap is far from HSE06's, which our tests don't cover, and a light band's mass can then be off by a factor of two or more."}}, "run_times": {"this_property": ["r²SCAN+rVV10 single point with band energies (8 atoms, 128 k-points, bands at 60 k-points): 52 s on 4 vCPUs (Intel Xeon).", "r²SCAN+rVV10 single point with band energies, 5 runs (8 atoms, 128 k-points): from 7 s (bands at 94 k-points) to 17 s (bands at 320 k-points) on 16 vCPUs (AMD EPYC), summing to 61 s.", "BoltzTraP2, band interpolation and Boltzmann transport (8 atoms, 5 bands, 359 irreducible k-points): 11 s on 4 vCPUs (Intel Xeon).", "Together these used 20 vCPU-minutes."]}}